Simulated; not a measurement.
{"formula": "AgRuF7", "space_group": "P2_1/c", "property": "vacancy", "of": {"defect": "F vacancy", "site": ["F", "4e", 0.0251, 0.6212, 0.7349], "charge": 0}, "method": {"name": "r²SCAN+rVV10 supercell, relaxed in a fixed cell", "program": "dft", "known_error": "In 25 pure metals the vacancy's energy was 0.3 eV from the measured one on average and up to 1.1 eV off, and five vacancies other than O's in compounds with a gap were 0.2 to 1.1 eV too low; no alloy or metallic compound was checked, and of magnetic compounds only two oxides, whose O vacancies were 0.3 and 0.9 eV too high."}, "notes": ["It is in an antiferromagnetic supercell of 72 atoms that repeats every 9.9 Å.", "In the compound the chemical potential of F is at most its element's, and wherever it is lower, the vacancy costs less by as much.", "Only the neutral defect was calculated, though in a crystal with a gap a charged one may cost less.", "An element's sites are numbered in the order in which the structure lists them.", "The remaining notes are on the crystal's structure and ground state.", "A non-collinear magnetic order, of which none was calculated, may be lower.", "Without a U, the gap in r²SCAN+rVV10 of a compound with moments on an open d shell can be several times too narrow.", "r²SCAN+rVV10 can choose the wrong magnetic order, or give one to a crystal that really has none."], "caution": "The crystal's structure or ground state is in some doubt; see the notes after the results.", "structure": {"cell": {"a": 8.362, "b": 5.349, "c": 11.865, "beta": 112.99}, "sites": [["Ag", "4e", 0.1552, 0.1882, 0.2215], ["Ru", "4e", 0.2868, 0.6943, 0.0563], ["F", "4e", 0.0251, 0.6212, 0.7349], ["F", "4e", 0.0486, 0.7438, 0.4973], ["F", "4e", 0.2741, 0.5267, 0.1957], ["F", "4e", 0.2443, 0.1023, 0.4713], ["F", "4e", 0.3238, -0.0036, 0.1491], ["F", "4e", 0.3053, 0.6311, 0.4294], ["F", "4e", 0.4761, 0.1359, 0.3781]], "relaxed_in": "r²SCAN+rVV10", "starting_structure": "a measured one from the Crystallography Open Database"}, "values": {"formation_energy_with_its_atom_put_in_its_element_eV": 1.87, "the_same_with_no_atom_moved_eV": 2.16, "element_as": "F₂ molecules", "change_of_net_moment_muB": 1.0}, "ground_state": {"method": "r²SCAN+rVV10", "program": "dft", "energy_above_hull_meV_per_atom": 0, "magnetic_order": "antiferromagnetic"}, "notes_on_the_results": {"notes": ["Of the sites that DFT relaxed, the cheapest is F1.", "Relaxing moves the nearest atoms: 2 Ag by 0.01 Å inwards on average.", "The crystal's gap in r²SCAN+rVV10 is 0.84 eV, and the vacancy leaves no level deep in it, and no free electrons or holes. Its empty levels lie down to about 0.2 eV under the conduction band, and its filled levels lie up to about 0.2 eV above the valence band, so any electrons that it frees lie there or lower.", "A learned potential (PET-OMat) gave DFT its first guesses, and found no other low minimum by pushing the atoms around this vacancy. Also relaxed: F7 from its first guess, 1.12 eV higher (its largest move is F's 1.80 Å, its shortest new contact is F–Ru at 2.06 Å and its highest filled level lies about 0.7 eV above the valence band); F6 from the undistorted crystal, 1.28 eV higher (its largest move is F's 0.19 Å and its highest filled level lies about 0.3 eV above the valence band); F7 from the undistorted crystal, 1.49 eV higher (its largest move is F's 0.50 Å and its highest filled level lies about 0.8 eV above the valence band). Further sites were relaxed only with that potential, which puts F5, F4, F2 and F3 higher, though it can misrank them.", "The remaining notes are on the crystal's structure and ground state.", "Its volume ends 6% smaller than in the measured structure from which it began. The calculation leaves out thermal and zero-point expansion.", "The ground state leaves out spin–orbit coupling, which is strong on Ru, and can change or remove the moments, and with them the order and any gap."]}, "run_times": {"this_property": ["The learned potential PET-OMat, relaxations of a supercell with a vacancy (71 atoms, 7 defect positions): 2.5 min on 16 vCPUs (AMD EPYC).", "r²SCAN+rVV10 relaxation in a fixed cell, 6 runs (15 k-points, spin-polarised): from 2.0 min (72 atoms, 6 steps) to 3.9 min (71 atoms, 12 steps) on 16 vCPUs (AMD EPYC), summing to 15 min.", "r²SCAN+rVV10 single point, 8 runs (spin-polarised): from 29 s (36 atoms, 30 k-points) to 3.9 min (71 atoms, 48 k-points) on 16 vCPUs (AMD EPYC), summing to 13 min.", "Together these used 8.2 vCPU-hours.", "Its runs, timed or not, include those on the perfect crystal, but not any shared ones behind its element's energy."]}}